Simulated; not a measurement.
{"formula": "CuMgCoO4", "space_group": "Imma", "property": "refractive index and optical absorption", "method": {"name": "r²SCAN+U by independent particles, moved to HSE06's gap, without excitons, local fields, phonons or spin–orbit coupling", "program": "dft"}, "notes": ["The onsets share the error of HSE06's gap. In our tests on nine magnetic oxides of copper, HSE06's gap was always wider than the measured one, by 1.4 eV on average.", "The remaining notes are on the crystal's structure and ground state.", "r²SCAN binds monovalent Cu in oxides too weakly against divalent Cu and the metal, by about 0.1 eV for each Cu atom in our test against measurement. So it makes Cu₂O unstable against CuO and Cu, though the real one is stable.", "r²SCAN+U can choose the wrong magnetic order, or give one to a crystal that really has none."], "caution": "Some of these results are doubtful; see the notes after them.", "values": {"refractive_index_at_long_wavelengths": 2.36, "electronic_permittivity": 5.57, "refractive_index_at_589_nm": 2.59, "refractive_index_at_589_nm_by_polarisation": {"along a": 2.52, "along b": 2.59, "along c": 2.67}, "birefringence_at_long_wavelengths": 0.081, "birefringence_at_589_nm": 0.152, "abbe_number": null, "onset_of_direct_absorption_at_1_per_μm_eV": 2.55, "onset_above_band_gap_eV": 0.29, "onset_of_direct_absorption_at_10_per_μm_eV": 3.03, "direct_absorption_at_589_nm_per_μm": 0, "efficiency_of_an_ideal_solar_cell_0.5_μm_thick_by_direct_absorption_percent": 9.7}, "structure": {"cell": {"a": 5.76, "b": 5.805, "c": 8.208}, "sites": [["Cu", "4a", 0, 0, 0], ["Mg", "4e", 0, 0.25, 0.6238], ["Co", "4c", 0.25, 0.25, 0.25], ["O", "8h", 0, 0.0302, 0.2419], ["O", "8i", 0.2303, 0.25, 0.0181]], "relaxed_in": "r²SCAN+U (U = 2.3 eV on Co)", "starting_structure": "a calculated one from the Alexandria database"}, "ground_state": {"method": "r²SCAN+U", "program": "dft", "energy_above_hull_meV_per_atom": 8, "magnetic_order": "antiferromagnetic"}, "notes_on_the_results": {"notes": ["The shift to HSE06's gap, of 1.52 eV, is probably set by d or f levels. It would then be false for the other transitions, and this spectrum far from the real one.", "Every transition is moved up by 1.52 eV, which makes the least direct gap 2.48 eV, as in HSE06. The band gap in HSE06 is 2.26 eV, and without phonons nothing is absorbed between the two.", "The transition across r²SCAN+U's least direct gap is forbidden or nearly so: its Kane energy 2|p|²/m is under 0.01 eV. No transition at that point up to 3.0 eV higher has a mean Kane energy of 1 eV.", "Some polarisation reaches 1 per μm at 2.53 eV, and at 2.67 eV all of them do, a spread of 0.14 eV. By axis, it is first reached at 2.67 eV along a, 2.53 eV along b and 2.66 eV along c.", "Up to 9 eV, the mean ε₂, smoothed, has peaks of 9.3 at 3.3 eV, 6.5 at 6.3 eV and 3.3 at 8.0 eV.", "The mean index rises by 0.3719 from 656 to 486 nm, for an Abbe number of 4.3, which doesn't count, since the crystal absorbs at or near those wavelengths.", "Sunlight (AM1.5G) offers 9.7 mA/cm² above the band gap of 2.26 eV, of which a film 500 nm thick on a mirror, with no reflection at its front, absorbs 5.4 by direct transitions. With only the radiative loss of a perfect absorber with that gap, a film's efficiency would be 9.7%. That is as uncertain as the absorption near the edge.", "The shift exceeds the gap that it corrects, so the strength of the absorption near the edge is uncertain. Where that absorption is strong, the index is uncertain too, even at long wavelengths. In a magnet one shift for all transitions is crude, and those within an ion's own shell, which colour many such crystals, are missing.", "If this gap lies between the filled and the empty d levels of Co, HSE06 may overstate it, since in pyrite it sets such levels over 1 eV farther apart than GW does (Zhang and Jiang, 2021, Front. Chem. 9, 747972). The onsets would then be too high, and the index too low.", "The remaining notes are on the crystal's structure and ground state.", "The crystal has moments on Cu, which has no U, and in our tests on such compounds the gap in r²SCAN+U was typically a third of HSE06's."], "on_the_method": {"known_error": "In our test on pyrite, in which so large a shift was set by d levels, this method put the edge of absorption over 1 eV too high."}}, "run_times": {"this_property": ["HSE06 single point with band energies (28 atoms, 24 k-points, bands at 7 k-points, spin-polarised): 2.2 min on 16 vCPUs (AMD EPYC).", "r²SCAN+U single point with independent-particle optics, 2 runs (28 atoms, 150 k-points, spin-polarised): 78 s (1 k-point for the optics, 54 empty bands) and 16 min (88 empty bands) on 16 vCPUs (AMD EPYC).", "Together these used 5.2 vCPU-hours."]}}